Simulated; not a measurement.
{"material": "amorphous Sr₂Tb₂O₅ on GaN", "family": "amorphous insulators on GaN and silicon carbide", "design": {"channel": "GaN", "host": "Tb", "guest": "Sr", "share": 0.5, "nitrogen": 0}, "what": "one periodic stack of partly crystallised Sr₂Tb₂O₅ and GaN(0001), with two interfaces", "formula": "Ga120Sr22Tb22H18N120O64", "method": "Quenched from the melt with the learned potential PET-MAD, and partly relaxed in r²SCAN (our DFT code) with the channel's inner planes held. The barriers use this stack's line-up, HSE06 edges for the channel, and dielectric-dependent PBE0 edges for the vibrating glass. The channel is two mirrored halves, whose backs are capped with hydrogen and face each other across a gap.", "check_against_measurements": {"summary": "Barriers for holes were compared with 18 photoemission values from three groups, mostly of simple oxides on GaN. A change of insulator within one group's values was 0.63 eV off, against 1.03 eV for predicting no change, but among the metal oxides alone it was hardly better than predicting no change. Barriers for electrons failed the same check (1.6 eV off, no better than no change), and oxynitrides, the interface's own dipole and the other properties are unchecked.", "properties": {"barrier for holes": {"bar": "missed, with an error in a change of 0.63 eV, where 0.5 was allowed and predicting no change gives 1.03", "least_change_taken_as_resolved": "0.65 eV"}}, "failed": {"barrier for electrons": "an error in a change of 1.63 eV, against a bar of 0.50 and 1.60 for predicting no change"}}, "known_limit": "Against 12 measured cases on GaN and SiC, ten of this method's conduction edges were within about 0.8 eV, as often high as low. MgO's was about 3 eV too low, and that of an oxide of Al and Ti 1.5 eV too high. So a change in the barrier for electrons between insulators was no better than predicting none. Where our DFT code holds a lanthanide's 4f shell in the core, it uses pslibrary's PAW files with an added f projector. That projector was set by agreement with VASP, so a repeat in VASP isn't wholly independent.", "caveats": ["The learned potential treated Tb as Y. DFT has Tb with its 4f shell in the core, so the edges leave out any 4f levels.", "By our own rule, a cell is partly crystallised if its cations' strongest Bragg peak is over half a perfect crystal's. Glassy ones have 0.15 to 0.4 of it, and some lie between.", "The hybrid's gaps of these glasses can miss those of real films by about 2 eV either way. Silica's is 9.9 eV against a measured 8.9 (Afanas'ev and Stesmans, 2000), and MgO's barriers on GaN are 2.3 eV for holes and 0.1 for electrons, against a measured 1.2 and 2.8 (Supardan and colleagues, 2019)."], "quench_ps": 13.8, "partly_crystallised": true, "strongest_bragg_peak_of_the_cations": 0.515, "barriers_ev": {"electrons": 1.168, "holes": 0.631}, "r2scan_gap_at_one_k_point_ev": 2.131, "largest_force_left_ev_angstrom": 0.118, "structure_from_learned_potential": {"lattice_angstrom": [[9.567, 5.524, 0.0], [-9.567, 5.524, 0.0], [0.0, 0.0, 48.042]], "sites_fractional": [["Ga", 0.0153, 0.5118, 0.585], ["Ga", 0.1745, 0.8417, 0.5863], ["Ga", 0.003, 0.0016, 0.5736], ["Ga", 0.1686, 0.3245, 0.5854], ["Ga", 0.3534, 0.6636, 0.5863], ["Ga", 0.3426, 0.1689, 0.5866], ["Ga", 0.5068, 0.5025, 0.5862], ["Ga", 0.6831, 0.8472, 0.5857], ["Ga", 0.5002, 0.9952, 0.5861], ["Ga", 0.6673, 0.3333, 0.5739], ["Ga", 0.835, 0.6661, 0.5868], ["Ga", 0.8372, 0.1817, 0.5851], ["N", 0.1848, 0.6778, 0.5723], ["N", 0.3398, 0.003, 0.5715], ["N", 0.176, 0.1645, 0.5699], ["N", 0.3349, 0.4902, 0.5709], ["N", 0.5119, 0.8373, 0.5715], ["N", 0.5001, 0.3331, 0.5692], ["N", 0.6738, 0.674, 0.5721], ["N", 0.8417, 0.0156, 0.5694], ["N", 0.664, 0.1628, 0.5698], ["N", 0.8396, 0.5025, 0.5712], ["N", 0.0014, 0.8307, 0.5709], ["N", 0.0085, 0.3406, 0.5715], ["Ga", 0.1709, 0.669, 0.5312], ["Ga", 0.3345, 0.0007, 0.5309], ["Ga", 0.1711, 0.17, 0.529], ["Ga", 0.3335, 0.4991, 0.5307], ["Ga", 0.5008, 0.8333, 0.5308], ["Ga", 0.4968, 0.3333, 0.5289], ["Ga", 0.6671, 0.6675, 0.5312], ["Ga", 0.831, 0.0012, 0.5288], ["Ga", 0.6655, 0.1628, 0.529], ["Ga", 0.837, 0.5031, 0.5294], ["Ga", 0.0004, 0.8299, 0.5294], ["Ga", 0.0016, 0.3344, 0.5307], ["N", 0.0, 0.5, 0.5166], ["N", 0.1667, 0.8333, 0.5166], ["N", 0.0, 0.0, 0.5166], ["N", 0.1667, 0.3333, 0.5166], ["N", 0.3333, 0.6667, 0.5166], ["N", 0.3333, 0.1667, 0.5166], ["N", 0.5, 0.5, 0.5166], ["N", 0.6667, 0.8333, 0.5166], ["N", 0.5, 0.0, 0.5166], ["N", 0.6667, 0.3333, 0.5166], ["N", 0.8333, 0.6667, 0.5166], ["N", 0.8333, 0.1667, 0.5166], ["Ga", 0.0, 0.5, 0.4759], ["Ga", 0.1667, 0.8333, 0.4759], ["Ga", 0.0, 0.0, 0.4759], ["Ga", 0.1667, 0.3333, 0.4759], ["Ga", 0.3333, 0.6667, 0.4759], ["Ga", 0.3333, 0.1667, 0.4759], ["Ga", 0.5, 0.5, 0.4759], ["Ga", 0.6667, 0.8333, 0.4759], ["Ga", 0.5, 0.0, 0.4759], ["Ga", 0.6667, 0.3333, 0.4759], ["Ga", 0.8333, 0.6667, 0.4759], ["Ga", 0.8333, 0.1667, 0.4759], ["N", 0.1667, 0.6667, 0.4626], ["N", 0.3333, 1.0, 0.4626], ["N", 0.1667, 0.1667, 0.4626], ["N", 0.3333, 0.5, 0.4626], ["N", 0.5, 0.8333, 0.4626], ["N", 0.5, 0.3333, 0.4626], ["N", 0.6667, 0.6667, 0.4626], ["N", 0.8333, 1.0, 0.4626], ["N", 0.6667, 0.1667, 0.4626], ["N", 0.8333, 0.5, 0.4626], ["N", 0.0, 0.8333, 0.4626], ["N", 1.0, 0.3333, 0.4626], ["Ga", 0.1667, 0.6667, 0.4218], ["Ga", 0.3333, 1.0, 0.4218], ["Ga", 0.1667, 0.1667, 0.4218], ["Ga", 0.3333, 0.5, 0.4218], ["Ga", 0.5, 0.8333, 0.4218], ["Ga", 0.5, 0.3333, 0.4218], ["Ga", 0.6667, 0.6667, 0.4218], ["Ga", 0.8333, 1.0, 0.4218], ["Ga", 0.6667, 0.1667, 0.4218], ["Ga", 0.8333, 0.5, 0.4218], ["Ga", 0.0, 0.8333, 0.4218], ["Ga", 1.0, 0.3333, 0.4218], ["N", 0.0, 0.5, 0.4085], ["N", 0.1667, 0.8333, 0.4085], ["N", 0.0, 0.0, 0.4085], ["N", 0.1667, 0.3333, 0.4085], ["N", 0.3333, 0.6667, 0.4085], ["N", 0.3333, 0.1667, 0.4085], ["N", 0.5, 0.5, 0.4085], ["N", 0.6667, 0.8333, 0.4085], ["N", 0.5, 0.0, 0.4085], ["N", 0.6667, 0.3333, 0.4085], ["N", 0.8333, 0.6667, 0.4085], ["N", 0.8333, 0.1667, 0.4085], ["Ga", 0.0, 0.5, 0.3678], ["Ga", 0.1667, 0.8333, 0.3678], ["Ga", 0.0, 0.0, 0.3678], ["Ga", 0.1667, 0.3333, 0.3678], ["Ga", 0.3333, 0.6667, 0.3678], ["Ga", 0.3333, 0.1667, 0.3678], ["Ga", 0.5, 0.5, 0.3678], ["Ga", 0.6667, 0.8333, 0.3678], ["Ga", 0.5, 0.0, 0.3678], ["Ga", 0.6667, 0.3333, 0.3678], ["Ga", 0.8333, 0.6667, 0.3678], ["Ga", 0.8333, 0.1667, 0.3678], ["N", 0.1667, 0.6667, 0.3545], ["N", 0.3333, 1.0, 0.3545], ["N", 0.1667, 0.1667, 0.3545], ["N", 0.3333, 0.5, 0.3545], ["N", 0.5, 0.8333, 0.3545], ["N", 0.5, 0.3333, 0.3545], ["N", 0.6667, 0.6667, 0.3545], ["N", 0.8333, 1.0, 0.3545], ["N", 0.6667, 0.1667, 0.3545], ["N", 0.8333, 0.5, 0.3545], ["N", 0.0, 0.8333, 0.3545], ["N", 1.0, 0.3333, 0.3545], ["H", 0.3333, 1.0, 0.3332], ["H", 0.1667, 0.1667, 0.3332], ["H", 0.3333, 0.5, 0.3332], ["H", 0.5, 0.8333, 0.3332], ["H", 0.6667, 0.6667, 0.3332], ["H", 0.6667, 0.1667, 0.3332], ["H", 0.8333, 0.5, 0.3332], ["H", 0.0, 0.8333, 0.3332], ["H", 1.0, 0.3333, 0.3332], ["Ga", 0.0009, 0.518, 0.9979], ["Ga", 0.1677, 0.8352, 0.0089], ["Ga", 0.0005, 0.9953, 0.9979], ["Ga", 0.1419, 0.3208, 0.0009], ["Ga", 0.3329, 0.6627, 1.0], ["Ga", 0.3306, 0.171, 0.998], ["Ga", 0.4983, 0.4985, 0.0059], ["Ga", 0.6685, 0.8467, 0.9999], ["Ga", 0.4895, 0.9945, 0.998], ["Ga", 0.675, 0.3277, 0.9956], ["Ga", 0.8235, 0.6616, 0.9971], ["Ga", 0.8517, 0.1749, 0.002], ["N", 0.1716, 0.6698, 0.0147], ["N", 0.3319, 0.0075, 0.0144], ["N", 0.1616, 0.1653, 0.0129], ["N", 0.3236, 0.488, 0.0126], ["N", 0.4958, 0.8321, 0.0134], ["N", 0.5064, 0.333, 0.0116], ["N", 0.662, 0.6721, 0.0129], ["N", 0.8409, 0.0028, 0.0141], ["N", 0.6679, 0.1588, 0.0112], ["N", 0.8278, 0.4997, 0.0121], ["N", 0.9937, 0.8257, 0.0133], ["N", 0.999, 0.3524, 0.0155], ["Ga", 0.1665, 0.6642, 0.0552], ["Ga", 0.3357, 0.0031, 0.055], ["Ga", 0.166, 0.1659, 0.0536], ["Ga", 0.3308, 0.4983, 0.0544], ["Ga", 0.4998, 0.8337, 0.0537], ["Ga", 0.5016, 0.3315, 0.0536], ["Ga", 0.6679, 0.6691, 0.0542], ["Ga", 0.8346, 0.0004, 0.0543], ["Ga", 0.6668, 0.1658, 0.0528], ["Ga", 0.8325, 0.4994, 0.0528], ["Ga", 0.9967, 0.8324, 0.0545], ["Ga", 0.9999, 0.3362, 0.0551], ["N", 0.0, 0.5, 0.0674], ["N", 0.1667, 0.8333, 0.0674], ["N", 0.0, 0.0, 0.0674], ["N", 0.1667, 0.3333, 0.0674], ["N", 0.3333, 0.6667, 0.0674], ["N", 0.3333, 0.1667, 0.0674], ["N", 0.5, 0.5, 0.0674], ["N", 0.6667, 0.8333, 0.0674], ["N", 0.5, 0.0, 0.0674], ["N", 0.6667, 0.3333, 0.0674], ["N", 0.8333, 0.6667, 0.0674], ["N", 0.8333, 0.1667, 0.0674], ["Ga", 0.0, 0.5, 0.1081], ["Ga", 0.1667, 0.8333, 0.1081], ["Ga", 0.0, 0.0, 0.1081], ["Ga", 0.1667, 0.3333, 0.1081], ["Ga", 0.3333, 0.6667, 0.1081], ["Ga", 0.3333, 0.1667, 0.1081], ["Ga", 0.5, 0.5, 0.1081], ["Ga", 0.6667, 0.8333, 0.1081], ["Ga", 0.5, 0.0, 0.1081], ["Ga", 0.6667, 0.3333, 0.1081], ["Ga", 0.8333, 0.6667, 0.1081], ["Ga", 0.8333, 0.1667, 0.1081], ["N", 0.1667, 0.6667, 0.1214], ["N", 0.3333, 1.0, 0.1214], ["N", 0.1667, 0.1667, 0.1214], ["N", 0.3333, 0.5, 0.1214], ["N", 0.5, 0.8333, 0.1214], ["N", 0.5, 0.3333, 0.1214], ["N", 0.6667, 0.6667, 0.1214], ["N", 0.8333, 1.0, 0.1214], ["N", 0.6667, 0.1667, 0.1214], ["N", 0.8333, 0.5, 0.1214], ["N", 0.0, 0.8333, 0.1214], ["N", 1.0, 0.3333, 0.1214], ["Ga", 0.1667, 0.6667, 0.1622], ["Ga", 0.3333, 1.0, 0.1622], ["Ga", 0.1667, 0.1667, 0.1622], ["Ga", 0.3333, 0.5, 0.1622], ["Ga", 0.5, 0.8333, 0.1622], ["Ga", 0.5, 0.3333, 0.1622], ["Ga", 0.6667, 0.6667, 0.1622], ["Ga", 0.8333, 1.0, 0.1622], ["Ga", 0.6667, 0.1667, 0.1622], ["Ga", 0.8333, 0.5, 0.1622], ["Ga", 0.0, 0.8333, 0.1622], ["Ga", 1.0, 0.3333, 0.1622], ["N", 0.0, 0.5, 0.1755], ["N", 0.1667, 0.8333, 0.1755], ["N", 0.0, 0.0, 0.1755], ["N", 0.1667, 0.3333, 0.1755], ["N", 0.3333, 0.6667, 0.1755], ["N", 0.3333, 0.1667, 0.1755], ["N", 0.5, 0.5, 0.1755], ["N", 0.6667, 0.8333, 0.1755], ["N", 0.5, 0.0, 0.1755], ["N", 0.6667, 0.3333, 0.1755], ["N", 0.8333, 0.6667, 0.1755], ["N", 0.8333, 0.1667, 0.1755], ["Ga", 0.0, 0.5, 0.2162], ["Ga", 0.1667, 0.8333, 0.2162], ["Ga", 0.0, 0.0, 0.2162], ["Ga", 0.1667, 0.3333, 0.2162], ["Ga", 0.3333, 0.6667, 0.2162], ["Ga", 0.3333, 0.1667, 0.2162], ["Ga", 0.5, 0.5, 0.2162], ["Ga", 0.6667, 0.8333, 0.2162], ["Ga", 0.5, 0.0, 0.2162], ["Ga", 0.6667, 0.3333, 0.2162], ["Ga", 0.8333, 0.6667, 0.2162], ["Ga", 0.8333, 0.1667, 0.2162], ["N", 0.1667, 0.6667, 0.2296], ["N", 0.3333, 1.0, 0.2296], ["N", 0.1667, 0.1667, 0.2296], ["N", 0.3333, 0.5, 0.2296], ["N", 0.5, 0.8333, 0.2296], ["N", 0.5, 0.3333, 0.2296], ["N", 0.6667, 0.6667, 0.2296], ["N", 0.8333, 1.0, 0.2296], ["N", 0.6667, 0.1667, 0.2296], ["N", 0.8333, 0.5, 0.2296], ["N", 0.0, 0.8333, 0.2296], ["N", 1.0, 0.3333, 0.2296], ["H", 0.3333, 1.0, 0.2508], ["H", 0.1667, 0.1667, 0.2508], ["H", 0.3333, 0.5, 0.2508], ["H", 0.5, 0.8333, 0.2508], ["H", 0.6667, 0.6667, 0.2508], ["H", 0.6667, 0.1667, 0.2508], ["H", 0.8333, 0.5, 0.2508], ["H", 0.0, 0.8333, 0.2508], ["H", 1.0, 0.3333, 0.2508], ["O", 0.0463, 0.0197, 0.7315], ["Sr", 0.8184, 0.9375, 0.7081], ["Sr", 0.1517, 0.8647, 0.9383], ["O", 0.9915, 0.23, 0.9697], ["O", 0.3201, 0.1202, 0.691], ["O", 0.8502, 0.6657, 0.6249], ["O", 0.0232, 0.3676, 0.731], ["O", 0.8226, 0.8774, 0.8504], ["Tb", 0.1569, 0.9213, 0.7151], ["Tb", 0.8107, 0.8299, 0.9355], ["O", 0.6183, 0.8446, 0.6761], ["Tb", 0.1542, 0.5308, 0.9336], ["O", 0.8086, 0.221, 0.6209], ["Tb", 0.0752, 0.6357, 0.8317], ["Tb", 0.7509, 0.0373, 0.8158], ["Sr", 0.146, 0.1812, 0.9332], ["O", 0.1431, 0.8668, 0.848], ["Sr", 0.3583, 0.3711, 0.6508], ["O", 0.2155, 0.1588, 0.7894], ["O", 0.5974, 0.4554, 0.6803], ["O", 0.1679, 0.8844, 0.6237], ["Sr", 0.5342, 0.9788, 0.7598], ["O", 0.9401, 0.164, 0.7918], ["O", 0.4098, 0.1671, 0.8296], ["Sr", 0.9061, 0.9261, 0.7721], ["O", 0.001, 0.5117, 0.7897], ["O", 0.9363, 0.3685, 0.9168], ["O", 0.9626, 0.7732, 0.8005], ["Tb", 0.5262, 0.2857, 0.7092], ["O", 0.2494, 0.0546, 0.9004], ["Sr", 0.0328, 0.3638, 0.6474], ["O", 0.9492, 0.7917, 0.9085], ["Tb", 0.035, 0.7043, 0.6503], ["O", 0.1803, 0.5299, 0.8502], ["O", 0.4491, 0.3571, 0.7443], ["O", 0.9621, 0.8314, 0.6783], ["Tb", 0.3765, 0.5952, 0.8801], ["Sr", 0.0125, 0.2965, 0.8765], ["O", 0.0364, 0.5484, 0.6221], ["O", 0.1327, 0.1724, 0.8596], ["O", 0.3237, 0.1821, 0.961], ["O", 0.6865, 0.9057, 0.9633], ["Sr", 0.0067, 0.0125, 0.6422], ["Sr", 0.4876, 0.1675, 0.9298], ["O", 0.5613, 0.3065, 0.8876], ["Sr", 0.8226, 0.6094, 0.705], ["O", 0.7345, 0.3597, 0.7328], ["Sr", 0.424, 0.6789, 0.8151], ["Tb", 0.0397, 0.9518, 0.8739], ["Tb", 0.8209, 0.2586, 0.7033], ["O", 0.8695, 0.554, 0.8511], ["O", 0.2832, 0.7278, 0.91], ["Tb", 0.2295, 0.9815, 0.8058], ["Tb", 0.8702, 0.2879, 0.768], ["O", 0.3628, 0.1771, 0.6247], ["Sr", 0.3833, 0.7286, 0.66], ["Sr", 0.5021, 0.6159, 0.746], ["O", 0.6549, 0.4945, 0.8056], ["Tb", 0.3672, 0.2626, 0.8672], ["O", 0.4245, 0.6408, 0.6195], ["Sr", 0.6605, 0.6851, 0.6461], ["Sr", 0.3616, 0.9237, 0.8713], ["O", 0.7031, 0.2995, 0.9586], ["Sr", 0.6802, 0.3044, 0.8424], ["Tb", 0.6926, 0.033, 0.6488], ["O", 0.6185, 0.1764, 0.6759], ["O", 0.6814, 0.1655, 0.7949], ["Tb", 0.1805, 0.7101, 0.7662], ["O", 0.2761, 0.9405, 0.7584], ["O", 0.4179, 0.9548, 0.9626], ["O", 0.0436, 0.6911, 0.7312], ["O", 0.5553, 0.4697, 0.6203], ["O", 0.3513, 0.4697, 0.7862], ["O", 0.2301, 0.8137, 0.6781], ["Sr", 0.8172, 0.5091, 0.9238], ["O", 0.2343, 0.4179, 0.9086], ["O", 0.319, 0.6816, 0.7396], ["Tb", 0.7913, 0.6738, 0.8321], ["O", 0.496, 0.812, 0.8582], ["O", 0.8894, 0.1366, 0.6741], ["O", 0.6082, 0.0303, 0.9135], ["O", 0.6248, 0.8537, 0.7883], ["Tb", 0.8077, 0.1695, 0.9366], ["Tb", 0.4844, 0.8263, 0.9378], ["O", 0.7599, 0.1024, 0.7362], ["O", 0.4165, 0.4699, 0.8511], ["O", 0.7543, 0.7222, 0.7407], ["O", 0.8919, 0.0527, 0.9108], ["O", 0.4913, 0.9729, 0.6251], ["O", 0.9395, 0.4895, 0.6797], ["O", 0.0298, 0.5884, 0.9619], ["O", 0.143, 0.2633, 0.6219], ["O", 0.7618, 0.9071, 0.6214], ["O", 0.5981, 0.7513, 0.9096], ["Sr", 0.7047, 0.3842, 0.6411], ["O", 0.3332, 0.6351, 0.9629], ["Tb", 0.3603, 0.0255, 0.6528], ["Tb", 0.6974, 0.9382, 0.8804], ["Sr", 0.1829, 0.2579, 0.7431], ["O", 0.78, 0.6484, 0.9604], ["O", 0.2737, 0.7903, 0.8074], ["Tb", 0.442, 0.338, 0.7906], ["Tb", 0.1389, 0.5633, 0.7081], ["Sr", 0.821, 0.5686, 0.768], ["Sr", 0.1576, 0.3157, 0.8172], ["O", 0.7729, 0.1401, 0.8554], ["O", 0.2442, 0.4971, 0.6788], ["O", 0.0075, 0.9597, 0.9611]]}, "structure_after_r2scan": {"lattice_angstrom": [[9.567, 5.524, 0.0], [-9.567, 5.524, 0.0], [0.0, 0.0, 48.042]], "sites_fractional": [["Ga", 0.013, 0.5097, 0.5852], ["Ga", 0.1689, 0.839, 0.5867], ["Ga", 0.0015, 0.0008, 0.5759], ["Ga", 0.1631, 0.3212, 0.5857], ["Ga", 0.3474, 0.6627, 0.5869], ["Ga", 0.3411, 0.1672, 0.5867], ["Ga", 0.501, 0.4993, 0.5857], ["Ga", 0.6789, 0.8438, 0.5855], ["Ga", 0.4939, 0.991, 0.5857], ["Ga", 0.6676, 0.331, 0.5741], ["Ga", 0.8301, 0.6617, 0.5862], ["Ga", 0.8318, 0.1768, 0.5851], ["N", 0.181, 0.6768, 0.5722], ["N", 0.3344, 0.0002, 0.5714], ["N", 0.1743, 0.1632, 0.5701], ["N", 0.33, 0.4887, 0.5712], ["N", 0.5083, 0.8344, 0.5713], ["N", 0.5003, 0.3321, 0.5694], ["N", 0.6692, 0.6706, 0.5719], ["N", 0.8395, 0.0127, 0.5697], ["N", 0.6596, 0.1589, 0.5695], ["N", 0.8385, 0.5003, 0.5707], ["N", 0.997, 0.8288, 0.571], ["N", 0.0037, 0.3373, 0.5716], ["Ga", 0.1706, 0.6693, 0.5314], ["Ga", 0.3336, 0.0002, 0.531], ["Ga", 0.1702, 0.169, 0.5295], ["Ga", 0.3326, 0.4988, 0.531], ["Ga", 0.5005, 0.8329, 0.531], ["Ga", 0.4969, 0.3332, 0.5292], ["Ga", 0.6666, 0.6673, 0.5312], ["Ga", 0.8316, 0.0012, 0.5293], ["Ga", 0.6651, 0.1623, 0.5291], ["Ga", 0.837, 0.5029, 0.5295], ["Ga", 0.0001, 0.8305, 0.5298], ["Ga", 0.0011, 0.3342, 0.5309], ["N", 0.0, 0.5, 0.5166], ["N", 0.1667, 0.8333, 0.5166], ["N", 0.0, 0.0, 0.5166], ["N", 0.1667, 0.3333, 0.5166], ["N", 0.3333, 0.6667, 0.5166], ["N", 0.3333, 0.1667, 0.5166], ["N", 0.5, 0.5, 0.5166], ["N", 0.6667, 0.8333, 0.5166], ["N", 0.5, 0.0, 0.5166], ["N", 0.6667, 0.3333, 0.5166], ["N", 0.8333, 0.6667, 0.5166], ["N", 0.8333, 0.1667, 0.5166], ["Ga", 0.0, 0.5, 0.4759], ["Ga", 0.1667, 0.8333, 0.4759], ["Ga", 0.0, 0.0, 0.4759], ["Ga", 0.1667, 0.3333, 0.4759], ["Ga", 0.3333, 0.6667, 0.4759], ["Ga", 0.3333, 0.1667, 0.4759], ["Ga", 0.5, 0.5, 0.4759], ["Ga", 0.6667, 0.8333, 0.4759], ["Ga", 0.5, 0.0, 0.4759], ["Ga", 0.6667, 0.3333, 0.4759], ["Ga", 0.8333, 0.6667, 0.4759], ["Ga", 0.8333, 0.1667, 0.4759], ["N", 0.1667, 0.6667, 0.4626], ["N", 0.3333, 1.0, 0.4626], ["N", 0.1667, 0.1667, 0.4626], ["N", 0.3333, 0.5, 0.4626], ["N", 0.5, 0.8333, 0.4626], ["N", 0.5, 0.3333, 0.4626], ["N", 0.6667, 0.6667, 0.4626], ["N", 0.8333, 1.0, 0.4626], ["N", 0.6667, 0.1667, 0.4626], ["N", 0.8333, 0.5, 0.4626], ["N", 0.0, 0.8333, 0.4626], ["N", 1.0, 0.3333, 0.4626], ["Ga", 0.1667, 0.6667, 0.4218], ["Ga", 0.3333, 1.0, 0.4218], ["Ga", 0.1667, 0.1667, 0.4218], ["Ga", 0.3333, 0.5, 0.4218], ["Ga", 0.5, 0.8333, 0.4218], ["Ga", 0.5, 0.3333, 0.4218], ["Ga", 0.6667, 0.6667, 0.4218], ["Ga", 0.8333, 1.0, 0.4218], ["Ga", 0.6667, 0.1667, 0.4218], ["Ga", 0.8333, 0.5, 0.4218], ["Ga", 0.0, 0.8333, 0.4218], ["Ga", 1.0, 0.3333, 0.4218], ["N", 0.0, 0.5, 0.4085], ["N", 0.1667, 0.8333, 0.4085], ["N", 0.0, 0.0, 0.4085], ["N", 0.1667, 0.3333, 0.4085], ["N", 0.3333, 0.6667, 0.4085], ["N", 0.3333, 0.1667, 0.4085], ["N", 0.5, 0.5, 0.4085], ["N", 0.6667, 0.8333, 0.4085], ["N", 0.5, 0.0, 0.4085], ["N", 0.6667, 0.3333, 0.4085], ["N", 0.8333, 0.6667, 0.4085], ["N", 0.8333, 0.1667, 0.4085], ["Ga", 0.0, 0.5, 0.3678], ["Ga", 0.1667, 0.8333, 0.3678], ["Ga", 0.0, 0.0, 0.3678], ["Ga", 0.1667, 0.3333, 0.3678], ["Ga", 0.3333, 0.6667, 0.3678], ["Ga", 0.3333, 0.1667, 0.3678], ["Ga", 0.5, 0.5, 0.3678], ["Ga", 0.6667, 0.8333, 0.3678], ["Ga", 0.5, 0.0, 0.3678], ["Ga", 0.6667, 0.3333, 0.3678], ["Ga", 0.8333, 0.6667, 0.3678], ["Ga", 0.8333, 0.1667, 0.3678], ["N", 0.1667, 0.6667, 0.3545], ["N", 0.3333, 1.0, 0.3545], ["N", 0.1667, 0.1667, 0.3545], ["N", 0.3333, 0.5, 0.3545], ["N", 0.5, 0.8333, 0.3545], ["N", 0.5, 0.3333, 0.3545], ["N", 0.6667, 0.6667, 0.3545], ["N", 0.8333, 1.0, 0.3545], ["N", 0.6667, 0.1667, 0.3545], ["N", 0.8333, 0.5, 0.3545], ["N", 0.0, 0.8333, 0.3545], ["N", 1.0, 0.3333, 0.3545], ["H", 0.3333, 1.0, 0.3332], ["H", 0.1667, 0.1667, 0.3332], ["H", 0.3333, 0.5, 0.3332], ["H", 0.5, 0.8333, 0.3332], ["H", 0.6667, 0.6667, 0.3332], ["H", 0.6667, 0.1667, 0.3332], ["H", 0.8333, 0.5, 0.3332], ["H", 0.0, 0.8333, 0.3332], ["H", 1.0, 0.3333, 0.3332], ["Ga", 0.0006, 0.5182, 0.9983], ["Ga", 0.1708, 0.8353, 0.0064], ["Ga", 0.9945, 0.992, 0.9974], ["Ga", 0.1576, 0.3304, 0.0053], ["Ga", 0.3297, 0.6613, 0.9998], ["Ga", 0.3275, 0.1721, 0.9979], ["Ga", 0.5028, 0.5004, 0.0053], ["Ga", 0.6641, 0.8451, 0.9998], ["Ga", 0.4867, 0.995, 0.9984], ["Ga", 0.67, 0.3253, 0.9949], ["Ga", 0.8235, 0.6599, 0.9955], ["Ga", 0.848, 0.173, 0.9992], ["N", 0.1711, 0.6696, 0.0151], ["N", 0.3302, 0.0097, 0.0147], ["N", 0.1572, 0.1629, 0.0133], ["N", 0.3317, 0.4942, 0.014], ["N", 0.4922, 0.8312, 0.0135], ["N", 0.5043, 0.3327, 0.0117], ["N", 0.6645, 0.6735, 0.0128], ["N", 0.8372, 0.0022, 0.0136], ["N", 0.667, 0.1589, 0.0111], ["N", 0.8253, 0.4969, 0.0117], ["N", 0.9953, 0.8251, 0.0123], ["N", 0.0017, 0.3494, 0.0143], ["Ga", 0.1668, 0.6654, 0.055], ["Ga", 0.3347, 0.0024, 0.0548], ["Ga", 0.1652, 0.1643, 0.054], ["Ga", 0.3332, 0.5002, 0.0551], ["Ga", 0.4993, 0.8337, 0.0536], ["Ga", 0.5016, 0.3315, 0.0534], ["Ga", 0.6685, 0.6696, 0.0538], ["Ga", 0.8343, 0.0007, 0.0536], ["Ga", 0.6668, 0.1655, 0.0524], ["Ga", 0.8313, 0.4992, 0.0525], ["Ga", 0.9974, 0.8318, 0.0535], ["Ga", 0.9985, 0.3355, 0.0546], ["N", 0.0, 0.5, 0.0674], ["N", 0.1667, 0.8333, 0.0674], ["N", 0.0, 0.0, 0.0674], ["N", 0.1667, 0.3333, 0.0674], ["N", 0.3333, 0.6667, 0.0674], ["N", 0.3333, 0.1667, 0.0674], ["N", 0.5, 0.5, 0.0674], ["N", 0.6667, 0.8333, 0.0674], ["N", 0.5, 0.0, 0.0674], ["N", 0.6667, 0.3333, 0.0674], ["N", 0.8333, 0.6667, 0.0674], ["N", 0.8333, 0.1667, 0.0674], ["Ga", 0.0, 0.5, 0.1081], ["Ga", 0.1667, 0.8333, 0.1081], ["Ga", 0.0, 0.0, 0.1081], ["Ga", 0.1667, 0.3333, 0.1081], ["Ga", 0.3333, 0.6667, 0.1081], ["Ga", 0.3333, 0.1667, 0.1081], ["Ga", 0.5, 0.5, 0.1081], ["Ga", 0.6667, 0.8333, 0.1081], ["Ga", 0.5, 0.0, 0.1081], ["Ga", 0.6667, 0.3333, 0.1081], ["Ga", 0.8333, 0.6667, 0.1081], ["Ga", 0.8333, 0.1667, 0.1081], ["N", 0.1667, 0.6667, 0.1214], ["N", 0.3333, 1.0, 0.1214], ["N", 0.1667, 0.1667, 0.1214], ["N", 0.3333, 0.5, 0.1214], ["N", 0.5, 0.8333, 0.1214], ["N", 0.5, 0.3333, 0.1214], ["N", 0.6667, 0.6667, 0.1214], ["N", 0.8333, 1.0, 0.1214], ["N", 0.6667, 0.1667, 0.1214], ["N", 0.8333, 0.5, 0.1214], ["N", 0.0, 0.8333, 0.1214], ["N", 1.0, 0.3333, 0.1214], ["Ga", 0.1667, 0.6667, 0.1622], ["Ga", 0.3333, 1.0, 0.1622], ["Ga", 0.1667, 0.1667, 0.1622], ["Ga", 0.3333, 0.5, 0.1622], ["Ga", 0.5, 0.8333, 0.1622], ["Ga", 0.5, 0.3333, 0.1622], ["Ga", 0.6667, 0.6667, 0.1622], ["Ga", 0.8333, 1.0, 0.1622], ["Ga", 0.6667, 0.1667, 0.1622], ["Ga", 0.8333, 0.5, 0.1622], ["Ga", 0.0, 0.8333, 0.1622], ["Ga", 1.0, 0.3333, 0.1622], ["N", 0.0, 0.5, 0.1755], ["N", 0.1667, 0.8333, 0.1755], ["N", 0.0, 0.0, 0.1755], ["N", 0.1667, 0.3333, 0.1755], ["N", 0.3333, 0.6667, 0.1755], ["N", 0.3333, 0.1667, 0.1755], ["N", 0.5, 0.5, 0.1755], ["N", 0.6667, 0.8333, 0.1755], ["N", 0.5, 0.0, 0.1755], ["N", 0.6667, 0.3333, 0.1755], ["N", 0.8333, 0.6667, 0.1755], ["N", 0.8333, 0.1667, 0.1755], ["Ga", 0.0, 0.5, 0.2162], ["Ga", 0.1667, 0.8333, 0.2162], ["Ga", 0.0, 0.0, 0.2162], ["Ga", 0.1667, 0.3333, 0.2162], ["Ga", 0.3333, 0.6667, 0.2162], ["Ga", 0.3333, 0.1667, 0.2162], ["Ga", 0.5, 0.5, 0.2162], ["Ga", 0.6667, 0.8333, 0.2162], ["Ga", 0.5, 0.0, 0.2162], ["Ga", 0.6667, 0.3333, 0.2162], ["Ga", 0.8333, 0.6667, 0.2162], ["Ga", 0.8333, 0.1667, 0.2162], ["N", 0.1667, 0.6667, 0.2296], ["N", 0.3333, 1.0, 0.2296], ["N", 0.1667, 0.1667, 0.2296], ["N", 0.3333, 0.5, 0.2296], ["N", 0.5, 0.8333, 0.2296], ["N", 0.5, 0.3333, 0.2296], ["N", 0.6667, 0.6667, 0.2296], ["N", 0.8333, 1.0, 0.2296], ["N", 0.6667, 0.1667, 0.2296], ["N", 0.8333, 0.5, 0.2296], ["N", 0.0, 0.8333, 0.2296], ["N", 1.0, 0.3333, 0.2296], ["H", 0.3333, 1.0, 0.2508], ["H", 0.1667, 0.1667, 0.2508], ["H", 0.3333, 0.5, 0.2508], ["H", 0.5, 0.8333, 0.2508], ["H", 0.6667, 0.6667, 0.2508], ["H", 0.6667, 0.1667, 0.2508], ["H", 0.8333, 0.5, 0.2508], ["H", 0.0, 0.8333, 0.2508], ["H", 1.0, 0.3333, 0.2508], ["O", 0.0099, 0.9955, 0.7307], ["Sr", 0.7772, 0.9159, 0.711], ["Sr", 0.1, 0.8298, 0.9366], ["O", 0.9437, 0.2162, 0.9651], ["O", 0.2826, 0.1051, 0.6899], ["O", 0.8303, 0.6433, 0.6239], ["O", 0.9839, 0.3412, 0.7312], ["O", 0.7842, 0.863, 0.848], ["Tb", 0.1252, 0.8986, 0.715], ["Tb", 0.7841, 0.8227, 0.9346], ["O", 0.5952, 0.8291, 0.6756], ["Tb", 0.1259, 0.5176, 0.9337], ["O", 0.7928, 0.209, 0.6206], ["Tb", 0.0208, 0.6194, 0.8321], ["Tb", 0.7015, 0.9951, 0.8146], ["Sr", 0.1193, 0.1723, 0.933], ["O", 0.1122, 0.8554, 0.8482], ["Sr", 0.3376, 0.3612, 0.6515], ["O", 0.1678, 0.1243, 0.7889], ["O", 0.5661, 0.4347, 0.6805], ["O", 0.1519, 0.876, 0.6239], ["Sr", 0.4846, 0.9418, 0.7584], ["O", 0.8866, 0.1199, 0.7889], ["O", 0.3785, 0.1553, 0.8304], ["Sr", 0.8949, 0.8995, 0.7743], ["O", 0.9545, 0.4787, 0.791], ["O", 0.9094, 0.3722, 0.9138], ["O", 0.9012, 0.72, 0.8051], ["Tb", 0.4892, 0.2668, 0.7098], ["O", 0.2186, 0.0473, 0.9004], ["Sr", 0.0089, 0.3498, 0.6475], ["O", 0.9124, 0.7782, 0.9051], ["Tb", 0.0133, 0.6891, 0.6505], ["O", 0.1498, 0.5199, 0.8497], ["O", 0.4074, 0.3368, 0.7442], ["O", 0.9297, 0.8065, 0.6783], ["Tb", 0.366, 0.5947, 0.8822], ["Sr", 0.9924, 0.2945, 0.8751], ["O", 0.0398, 0.5456, 0.6221], ["O", 0.1136, 0.171, 0.8578], ["O", 0.3104, 0.1994, 0.9618], ["O", 0.6622, 0.8922, 0.9631], ["Sr", 0.9891, 0.0102, 0.648], ["Sr", 0.4526, 0.1537, 0.9306], ["O", 0.5388, 0.2924, 0.888], ["Sr", 0.7896, 0.5898, 0.706], ["O", 0.6967, 0.3384, 0.7326], ["Sr", 0.3647, 0.6514, 0.8171], ["Tb", 0.0045, 0.9445, 0.8716], ["Tb", 0.7839, 0.2392, 0.7025], ["O", 0.8152, 0.5294, 0.8557], ["O", 0.2562, 0.7165, 0.9111], ["Tb", 0.2111, 0.9658, 0.8076], ["Tb", 0.8183, 0.253, 0.7673], ["O", 0.3674, 0.1771, 0.6246], ["Sr", 0.3567, 0.7093, 0.662], ["Sr", 0.4716, 0.6013, 0.7517], ["O", 0.6095, 0.4529, 0.806], ["Tb", 0.3472, 0.2619, 0.8678], ["O", 0.4107, 0.6429, 0.6206], ["Sr", 0.6494, 0.6788, 0.6464], ["Sr", 0.325, 0.9058, 0.8737], ["O", 0.6736, 0.2825, 0.958], ["Sr", 0.6432, 0.2738, 0.8395], ["Tb", 0.6698, 0.016, 0.6482], ["O", 0.5827, 0.1539, 0.6749], ["O", 0.6291, 0.1267, 0.7941], ["Tb", 0.1353, 0.6794, 0.767], ["O", 0.2353, 0.9143, 0.7587], ["O", 0.3965, 0.946, 0.9644], ["O", 0.008, 0.6688, 0.731], ["O", 0.5321, 0.4667, 0.6209], ["O", 0.3103, 0.4401, 0.7901], ["O", 0.2072, 0.8013, 0.6788], ["Sr", 0.7685, 0.4927, 0.9084], ["O", 0.2109, 0.4081, 0.9076], ["O", 0.282, 0.657, 0.7412], ["Tb", 0.7089, 0.6269, 0.8361], ["O", 0.4653, 0.8054, 0.8578], ["O", 0.8638, 0.1195, 0.6749], ["O", 0.5715, 0.0155, 0.9123], ["O", 0.564, 0.811, 0.7876], ["Tb", 0.7779, 0.1727, 0.9343], ["Tb", 0.4593, 0.8174, 0.9386], ["O", 0.7094, 0.0775, 0.7347], ["O", 0.4526, 0.4956, 0.8558], ["O", 0.722, 0.7011, 0.7425], ["O", 0.8651, 0.0428, 0.9087], ["O", 0.4739, 0.9635, 0.6241], ["O", 0.9104, 0.4703, 0.6793], ["O", 0.0306, 0.6002, 0.9638], ["O", 0.1263, 0.2523, 0.6218], ["O", 0.7524, 0.8997, 0.6215], ["O", 0.5696, 0.7403, 0.9093], ["Sr", 0.6626, 0.362, 0.6412], ["O", 0.3138, 0.6177, 0.9631], ["Tb", 0.3427, 0.0138, 0.6532], ["Tb", 0.6702, 0.9338, 0.8797], ["Sr", 0.1429, 0.2332, 0.7407], ["O", 0.7718, 0.6476, 0.9593], ["O", 0.226, 0.7653, 0.8079], ["Tb", 0.3976, 0.3066, 0.7901], ["Tb", 0.1047, 0.5384, 0.709], ["Sr", 0.7772, 0.5389, 0.77], ["Sr", 0.097, 0.2768, 0.8139], ["O", 0.7506, 0.128, 0.8528], ["O", 0.2144, 0.4758, 0.6796], ["O", 0.9888, 0.9541, 0.9603]]}, "definitions": "The barrier for holes is the channel's valence edge less the insulator's, and that for electrons is the insulator's conduction edge less the channel's. By our own rule, the glass's valence edge passes over one filled level for every 20 anions, which in oxides usually puts it 0.2 to 0.7 eV under the highest, and with nitrogen can put it further. Its conduction edge passes over up to as many empty levels that are spread over fewer than ten atoms.", "run_times": ["r²SCAN and HSE06 on the channel's crystal in our DFT code (4 atoms): 11 s on 16 vCPUs (Intel Xeon).", "melt, quench and vibrations of the glass with PET-MAD, 6 runs (99 atoms): 619 to 832 s each on 4 vCPUs (Intel Xeon).", "r²SCAN relaxation of the glass in our DFT code, 6 runs (99 atoms): 246 to 941 s each on 16 vCPUs (Intel Xeon).", "levels of the glass in our DFT code, once with HSE06 and twice with dielectric-dependent PBE0, 6 runs (99 atoms): 425 to 1,172 s each on 16 vCPUs (Intel Xeon).", "melt and quench of the insulator on the channel with PET-MAD, 10 runs (276 atoms): 856 to 1,496 s each on 16 vCPUs (AMD EPYC, Intel Xeon).", "r²SCAN relaxation of the stack in our DFT code, 10 runs (366 atoms): 678 to 2,124 s each on 16 vCPUs (Intel Xeon)."]}